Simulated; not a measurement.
{"formula": "Er2S3", "space_group": "P2_1/m", "property": "relaxed structure and ground state", "method": {"name": "revPBE", "program": "our DFT code", "in_general": "The crystal is relaxed with density functional theory in our DFT code, a plane-wave PAW code, using revPBE, a GGA functional, with spin. DFT starts from a learned potential's guess (PET-MAD or PET-OMat) where that lies near the starting structure, and from the starting structure too where the guess goes far. A few collinear magnetic orders are tried wherever a moment survives, and the relaxation keeps the starting symmetry unless such an order lowers it. All this is at 0 K, for perfectly ordered crystals, without zero-point energy, spin–orbit coupling, a Hubbard U or long-range dispersion forces.", "caveats": ["Holding 4f in the core can leave false steps in formation energy against La and Lu, which keep it in the valence. We haven't measured them in revPBE. A frozen 4f shell overstates the lanthanides' contraction. In our r²SCAN tests against measured cells, insulators' volumes were typically 2% too large with Pr or Nd and 1 to 2% too small with Dy to Tm, against 0.5% too large with Y, La or Lu.", "Our PAW files hold the 4f electrons of Er in the core, as those of a trivalent ion, so its 4f moments and levels are left out unless a method treats that shell by name."]}, "notes": ["Er is calculated as trivalent, with its 4f electrons held in the core, so their moment and levels are left out. Its PAW file is pslibrary's, regenerated by Quantum ESPRESSO 7.5's atomic code with an added f projector that was set by agreement with VASP.", "Holding 4f in the core can leave false steps in formation energy against La and Lu, which keep it in the valence. We haven't measured them in revPBE. A frozen 4f shell overstates the lanthanides' contraction. In our r²SCAN tests against measured cells, insulators' volumes were typically 2% too large with Pr or Nd and 1 to 2% too small with Dy to Tm, against 0.5% too large with Y, La or Lu."], "structure": {"cell": {"a": 10.181, "b": 4.028, "c": 17.705, "beta": 98.6}, "sites": [["Er", "2e", 0.012, 0.25, 0.0995], ["Er", "2e", 0.3113, 0.25, 0.4798], ["Er", "2e", 0.3122, 0.25, 0.7794], ["Er", "2e", 0.3764, 0.25, 0.0706], ["Er", "2e", 0.6707, 0.25, 0.7176], ["Er", "2e", 0.9515, 0.25, 0.3857], ["S", "2e", 0.1329, 0.25, 0.9696], ["S", "2e", 0.1826, 0.25, 0.3202], ["S", "2e", 0.2293, 0.25, 0.6278], ["S", "2e", 0.4489, 0.25, 0.9247], ["S", "2e", 0.4918, 0.25, 0.2316], ["S", "2e", 0.5493, 0.25, 0.5754], ["S", "2e", 0.7912, 0.25, 0.8674], ["S", "2e", 0.8613, 0.25, 0.2168], ["S", "2e", 0.8841, 0.25, 0.5316]], "relaxed_in": "revPBE", "starting_structure": "a measured one from the Crystallography Open Database", "before_relaxation": {"space_group": "P2_1/m", "cell": {"a": 10.072, "b": 3.976, "c": 17.389, "beta": 98.66}, "sites": [["Er", "2e", 0.0132, 0.25, 0.1014], ["Er", "2e", 0.311, 0.25, 0.4794], ["Er", "2e", 0.313, 0.25, 0.7796], ["Er", "2e", 0.3755, 0.25, 0.07], ["Er", "2e", 0.6705, 0.25, 0.7188], ["Er", "2e", 0.9508, 0.25, 0.3849], ["S", "2e", 0.1331, 0.25, 0.9685], ["S", "2e", 0.1795, 0.25, 0.3171], ["S", "2e", 0.2321, 0.25, 0.6269], ["S", "2e", 0.4474, 0.25, 0.9244], ["S", "2e", 0.4925, 0.25, 0.2323], ["S", "2e", 0.5481, 0.25, 0.5762], ["S", "2e", 0.7892, 0.25, 0.8688], ["S", "2e", 0.863, 0.25, 0.2176], ["S", "2e", 0.8847, 0.25, 0.5335]]}}, "values": {"volume_Å3_per_atom": 23.93, "density_g_per_cm3": 5.98, "formation_energy_eV_per_atom": -2.014, "band_gap_eV": 1.6, "least_direct_gap_eV": 1.6, "magnetic_order_without_4f_moments": "none"}, "measured": ["Measured at an unlisted temperature: a = 10.072 Å, b = 3.976 Å, c = 17.389 Å and β = 98.66° (Journal of Alloys and Compounds 323, 91, 2001; COD 1526828). The relaxed volume is 4.3% larger. In the measured cell, the relaxed fractional coordinates put every atom within 0.06 Å of its measured place."], "notes_on_the_results": {"notes": ["Relaxed Er₂S₃: space group P2_1/m, 30 atoms in the primitive cell, 23.93 Å³ per atom, 5.98 g/cm³", "Neighbours: Er1 and Er3 have 6 S at 2.68 to 2.86 Å [ErS₆ octahedron, angles 78 to 107°]. Er2 and Er6 have 7 S at 2.72 to 2.99 Å. Er4 has 7 S at 2.68 to 2.95 Å. Er5 has 6 S at 2.63 to 2.84 Å [ErS₆ octahedron, angles 84 to 99°]. S1, S2 and S3 have 4 Er at 2.65 to 2.93 Å. S4 and S6 have 4 Er at 2.63 to 2.79 Å. S5 and S7 have 5 Er at 2.75 to 2.95 Å. S8 has 4 Er (2 at 2.69, 1 at 2.76 and 1 at 2.99 Å). S9 has 5 Er (1 at 2.77, 2 at 2.82 and 2 at 2.87 Å). The shortest Er–Er distance is 3.79 Å.", "Formation energy: −2.014 eV per atom, from hcp Er (space group P6_3/mmc) and orthorhombic S₈ (space group Fddd).", "Magnetism: no moments survive from a start with parallel spins. Er's 4f moment is left out, since its 4f electrons are held in the core.", "Band gap (revPBE): 1.60 eV, direct, at Γ."]}, "run_times": {"this_calculation": ["The learned potential PET-OMat, first guess at the structure, which DFT may not use (30 atoms): 8 s on 4 vCPUs (Intel Xeon).", "Our DFT code, revPBE single point (30 atoms, 16 k-points, spin-polarised): 46 s on 4 vCPUs (AMD EPYC).", "Our DFT code, revPBE single point (30 atoms, 60 k-points): 21 s on 16 vCPUs (Intel Xeon).", "Our DFT code, revPBE relaxation (30 atoms, 16 k-points, 8 steps): 62 s on 16 vCPUs (Intel Xeon).", "Our DFT code, revPBE single point with band energies (30 atoms, 16 k-points, bands at 52 k-points): 38 s on 16 vCPUs (Intel Xeon).", "Our DFT code, revPBE single point with band energies (30 atoms, 16 k-points, bands at 5 k-points): 20 s on 4 vCPUs (AMD EPYC).", "Together these used 37 vCPU-minutes."]}}